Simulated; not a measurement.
{"series": "Ir(CO)*, on the clean faces of conductors", "what_changes": "the face", "about": "These values are gathered from the members' own records, and the series may have further members that aren't given here. A pair of members is compared in the methods that have both. The methods disagree on it if two put it in opposite orders, each by more than any stated margin, and it's otherwise too close to tell if one is within that margin. Signs are counted likewise. A percentage is null where the mean size is within the margin. Agreement between methods doesn't show that they're right.", "quantities": [{"quantity": "the energy of Ir(solid) + CH4(g) + H2O(g) → Ir(CO)* + 3 H2(g), in eV", "methods_and_checks": ["Plane-wave PAW DFT. rev-vdW-DF2 made the structures and vibrations, from starts that learned potentials proposed, and r²SCAN+rVV10, optB88-vdW and RPBE are single points on those structures. optB88-vdW is close kin to rev-vdW-DF2, so their agreement shows little, and RPBE has no dispersion, so it binds large fragments too weakly. A star marks what is adsorbed. Each fragment is alone in its cell on a clean face, where a film that grows is crowded and rough. Energies are electronic, with no zero-point energy unless they say so. Against 9 binding energies of H, O and small molecules on Ru, Rh and Ir, derived from measurements, the mean absolute error was 0.33 eV (29% of the mean size) in rev-vdW-DF2, 0.49 (43%) in r²SCAN+rVV10, 0.33 (29%) in optB88-vdW and 0.29 (25%) in RPBE. In rev-vdW-DF2, all of them were too strong. RPBE's error is mostly that of NH₃ and two alkanes, which it binds too weakly or not at all. In rev-vdW-DF2, 7 differences between them of over 0.2 eV (0.61 on average) were 25% off, and 100% had the right sign. So rev-vdW-DF2 missed our pass mark (0.2 eV and 25%, with differences under 50% off and 85% right in sign). Trends between faces are barely tested. No measured case had a halogen, a precursor or a large ligand, or was on Mo or a compound. In all 26 whole reactions that were checked against tabulated enthalpies (of metal halides, carbonyls and RuO₄), all four methods put the way from the gaseous precursor to the film too far uphill, by a mean 1.6 to 1.9 eV a molecule (47% to 57% of the mean size). Their spread doesn't show this error, and how it's shared among the steps is unknown."], "members": [{"member": "Ir(100)", "rev-vdW-DF2": 1.41, "r²SCAN+rVV10": 1.57, "optB88-vdW": 1.25, "RPBE": 1.51}, {"member": "Ir(111)", "rev-vdW-DF2": 2.29, "r²SCAN+rVV10": 2.5, "optB88-vdW": 2.12, "RPBE": 2.38}, {"member": "Ir(211)", "rev-vdW-DF2": 0.85, "r²SCAN+rVV10": 0.94, "optB88-vdW": 0.75, "RPBE": 1.05}, {"member": "IrAl(110)", "rev-vdW-DF2": 2.11, "r²SCAN+rVV10": 2.33, "optB88-vdW": 1.89, "RPBE": 2.19}, {"member": "IrSi(011)", "rev-vdW-DF2": 1.47, "r²SCAN+rVV10": 1.66, "optB88-vdW": 1.35, "RPBE": 1.61}], "agreement": {"margin": 0.05, "all methods but RPBE": {"on_each_member's_sign": {"agree": 5, "disagree": 0}, "on_each_pair's_order": {"agree": 10, "disagree": 0}}, "all methods": {"on_each_member's_sign": {"agree": 5, "disagree": 0}, "on_each_pair's_order": {"agree": 10, "disagree": 0}}, "r²SCAN+rVV10 against rev-vdW-DF2": {"on_each_member's_sign": {"agree": 5, "disagree": 0}, "on_each_pair's_order": {"agree": 10, "disagree": 0}, "mean_difference": 0.174, "mean_absolute_difference_as_percent_of_the_mean_size": 10.7, "mean_absolute_difference_in_changes_between_members_as_percent_of_their_mean_size": 8.7}, "optB88-vdW against rev-vdW-DF2": {"on_each_member's_sign": {"agree": 5, "disagree": 0}, "on_each_pair's_order": {"agree": 10, "disagree": 0}, "mean_difference": -0.154, "mean_absolute_difference_as_percent_of_the_mean_size": 9.5, "mean_absolute_difference_in_changes_between_members_as_percent_of_their_mean_size": 8.1}, "RPBE against rev-vdW-DF2": {"on_each_member's_sign": {"agree": 5, "disagree": 0}, "on_each_pair's_order": {"agree": 10, "disagree": 0}, "mean_difference": 0.122, "mean_absolute_difference_as_percent_of_the_mean_size": 7.5, "mean_absolute_difference_in_changes_between_members_as_percent_of_their_mean_size": 8.1}}}]}